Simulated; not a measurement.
{"formula": "ScTi2Zn9", "space_group": "R-3m", "property": "relaxed structure and formation energy", "method": {"name": "r²SCAN", "program": "dft", "known_error": "On alloys and other crystals with few anions or none in our tests, it missed measured formation enthalpies by 0.05 eV per atom and volumes by 1.5% on average. Its competing phases and elements may have used any of our builds. Put on one zero, their energies agreed within 0.13 meV per atom in nine of ten, but about one magnetic run in fifty ended in another state."}, "notes": ["A learned potential took the relaxation's first steps, and DFT finished it. No distortion of lower symmetry was looked for, except any that an order of spins or orbitals brings, so the crystal may be unstable against one.", "The hull is built from a list of measured and predicted phases of these elements, in the same method. Most of those were relaxed by a learned potential and then loosely by DFT, which in a few left the potential's cell as it was.", "In our tests the cohesive energies of 22 transition metals missed by 0.4 eV per atom on average, and a compound carries its elements' errors in proportion.", "The states at the Fermi level are averaged over about 0.1 eV.", "A label such as Zn1 counts that element's sites, in the structure's order.", "The formation energy is relative to hcp Sc (ferromagnetic in r²SCAN, unlike the real metal; the moments lower that metal by about 40 meV per Sc atom), ω-Ti (lower in r²SCAN than its usual form) and hcp Zn.", "Our list of phases has no other structure of this formula, so none was compared.", "r²SCAN can give a metal moments that are too large, or that the real one lacks, and can choose the wrong order."], "values": {"formation_energy_eV_per_atom": -0.273, "energy_above_hull_meV_per_atom": 12, "cohesive_energy_eV_per_atom": 2.49, "band_gap_eV": 0.0, "states_at_fermi_level_per_eV_per_atom": 0.33, "unenhanced_sommerfeld_coefficient_mJ_per_K2_per_mol_of_atoms": 0.78, "density_g_per_cm3": 6.66, "volume_Å3_per_atom": 15.14, "magnetic_order": "ferromagnetic", "kind_of_order_is_decided_in_this_method": true, "net_moment_μB_per_formula_unit": 2.89, "dimensions_of_bonding": 3, "is_polar": false, "nearest_neighbours_Å": {"Zn–Zn": 2.48, "Ti–Zn": 2.86, "Sc–Zn": 2.92}, "neighbours": {"Sc": "18 Zn (6 at 2.92 and 12 at 3.29 Å) and 2 Ti at 3.62 Å", "Ti": "12 Zn (3 at 2.86, 6 at 2.95 and 3 at 2.96 Å), 3 Ti at 3.07 Å and 1 Sc at 3.62 Å", "Zn1": "6 Zn at 2.49 Å and 6 Ti at 2.96 Å [icosahedron]", "Zn2": "9 Zn (3 at 2.55, 3 at 2.57 and 3 at 2.92 Å) and 3 Sc at 2.92 Å", "Zn3": "7 Zn at 2.48 to 2.58 Å, 3 Ti (1 at 2.86 and 2 at 2.95 Å) and 2 Sc at 3.29 Å [icosahedron]"}, "lowest_mixture_of_other_formulas": [{"formula": "TiZn2", "space_group": "P6_3/mmc", "share_of_atoms": 0.5, "formation_energy_eV_per_atom": -0.29, "structure_is_from": "the Materials Project"}, {"formula": "Sc3Zn17", "space_group": "Im-3", "share_of_atoms": 0.417, "formation_energy_eV_per_atom": -0.263, "structure_is_from": "the Materials Project"}, {"formula": "ScZn3", "space_group": "Pnma", "share_of_atoms": 0.083, "formation_energy_eV_per_atom": -0.359, "structure_is_by_analogy": true}], "energy_above_that_mixture_meV_per_atom": 12}, "structure": {"cell": {"a": 5.06, "c": 24.578}, "sites": [["Sc", "3a", 0, 0, 0], ["Ti", "6c", 0, 0, 0.1473], ["Zn", "3b", 0, 0, 0.5], ["Zn", "6c", 0, 0, 0.3348], ["Zn", "18h", 0.1635, 0.8365, 0.2479]], "relaxed_in": "r²SCAN", "before_relaxation": {"source": "a calculated one from the Alexandria database", "space_group": "R-3m", "cell": {"a": 5.123, "c": 24.801}, "sites": [["Sc", "3a", 0, 0, 0], ["Ti", "6c", 0, 0, 0.1467], ["Zn", "3b", 0, 0, 0.5], ["Zn", "6c", 0, 0, 0.3349], ["Zn", "18h", 0.1631, 0.8369, 0.2473]]}}, "run_times": {"relaxation_and_ground_state": ["The learned potential PET-MAD, first guess at the structure, which DFT may not use (12 atoms): 15 s on 4 vCPUs (AMD EPYC).", "r²SCAN single point, 3 runs (12 atoms): from 10 s (256 k-points, light settings) to 17 s (256 k-points, spin-polarised, light settings) on 4 vCPUs (AMD EPYC), summing to 38 s.", "r²SCAN single point, 9 runs (spin-polarised): from 13 s (12 atoms, 512 k-points) to 65 s (48 atoms, 64 k-points, light settings) on 16 vCPUs (AMD EPYC), summing to 4.5 min.", "r²SCAN relaxation, 2 runs (spin-polarised): 15 s (12 atoms, 256 k-points, 5 steps) and 26 s (24 atoms, 121 k-points, 4 steps) on 16 vCPUs (AMD EPYC).", "r²SCAN single point (12 atoms, 256 k-points, spin-polarised, light settings): 3.4 min on 4 vCPUs (AMD EPYC).", "r²SCAN single point (24 atoms, 128 k-points, spin-polarised, light settings): 25 s on 16 vCPUs (AMD EPYC).", "r²SCAN single point with band energies (12 atoms, 512 k-points, bands at 150 k-points, spin-polarised): 24 s on 16 vCPUs (AMD EPYC).", "Together these used 1.9 vCPU-hours."]}}